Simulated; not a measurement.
{"what": "Modifying a surface, as before an etch: N replaced by 3 F, on bare AlN(10-10)", "coverage": "6 exchanges in the cell, which is 6.5 per nm², or 1 for each (1×1) cell of the unreconstructed face", "series": "The coverage changes, through 1, 2, 3, 4 and 6 in the cell.", "method": "Plane-wave PAW DFT in our DFT code, with a smooth cutoff centred on 570 eV, a Γ-centred 2×2 mesh, a dipole correction, and Gaussian smearing of 0.02 eV, extrapolated to zero. Slabs and gases were relaxed in r²SCAN+rVV10. RPBE, rev-vdW-DF2 and HSE06 are single points on the r²SCAN+rVV10 structures and lattice, and of those only rev-vdW-DF2 has dispersion. The cell keeps the untreated lattice, so a modified layer can be strained. Energies have no zero-point, thermal or spin–orbit terms, and none is a barrier. Each slab's energy had a search for lower electronic states, spin-polarised ones included (a lighter one in HSE06). Each gas is the lowest of a few shapes, in each functional's own lowest spin, which needn't be the measured ground state.", "starting_surface": "Al₄₈N₄₈, over 92.6 Å². The slab was cut from the bulk crystal, with 4 bilayers and a bare, relaxed back. The lowest 2 are held.", "search": "Basin hopping with short anneals, on the learned potentials PET-MAD-XS and PET-MAD-S (1.6), which have no spin, tried 26,456 structures, with the added atoms on the surface, in its bonds and beneath it. From the lowest, 400 more were tried on another learned potential. The lowest structures on like materials were also tried here, first on a learned potential. The surface's own atoms could move, but none was added or lost beyond the exchange, which fixes only the net composition. A structure didn't count if a molecule had come off, if two like added atoms had bonded, if one lay among the held atoms, or if it stood over 6 Å above the starting top. DFT calculated 20 of them and relaxed 13, with PET-MAD-S choosing the optimiser's steps. The lowest in this cell needn't be the real surface's form, nor one that it can reach.", "known_errors": "This surface's values haven't been checked against measurements. On elemental metals, r²SCAN+rVV10 overbound 14 measured adatoms by a mean 12% of their bonds (0.41 eV), and RPBE erred by 5%. Against nine measured enthalpies of reactions among main-group gases, the bare electronic energies were off by a mean 2% (0.16 eV) in r²SCAN+rVV10, 8% in RPBE, 5% in rev-vdW-DF2 and 2% in HSE06. Against four of tungsten's fluorides, which also lack spin–orbit coupling, r²SCAN+rVV10 overbound by a mean 7% (0.9 eV). Removal energies haven't been checked against measurements, and aren't etch rates. They can jump by several eV between coverages, with how well the hole heals. Of about 1,600 whose remaining atoms another calculation also reached, a fifth were over 10% lower with the rest in its lowest known form. RPBE's removal energies can be far below the others'. In one test each on Si, TiN and HfO₂, relaxing the slabs in RPBE at its own volume raised them by 1, 5 and 19% (up to 0.65 eV), which closed under a fifth of that difference. A second search, twice as hard and from another seed, ended over 0.05 eV a cell above or below the first in 3 of 78 plain overlayers, and in 33 of 76 rebuilt layers. Those 33 differed by a median 3% of the mean reaction energy (0.04 eV), and four by over 10%. On the same structures and one k-point, VASP differed from our DFT code by a mean 0.7% in both 173 reaction energies (0.01 eV) and 100 removal energies (0.03 eV). Lower structures can still have been missed. A rebuilt layer's shift of levels depends on the structure that its search ended in, which all the methods share. In 76 such layers a second search moved it by a mean 22% (0.24 eV) in r²SCAN+rVV10, and by up to 2 eV, with a change of sign. It moved 78 plain overlayers' shifts by a mean 4%, and seven of those by 0.05 to 0.5 eV.", "lowest_structure_in_r²SCAN+rVV10": "Back bonds broken in the cell, besides those of the atoms that were exchanged: 2. Added atoms that lie beneath a neighbour: 0. Atoms other than H, N, O, S and halogens that lie over 1.2 Å from the starting places that they best match: 4 Al (up to 3.7 Å; 3 lifted by over 1.5 Å, and at most 2.1). New bonds among the surface's own atoms: 3 Al–N.", "reaction_energies_eV (negative is downhill)": [{"reaction": "N(surface) + 3 HF(g) → 3 F(surface) + NH₃(g)", "mean_from_the_starting_surface": {"r²SCAN+rVV10": -5.27, "RPBE": -4.29, "rev-vdW-DF2": -4.76, "HSE06": -4.75}, "methods_on_its_sign": "they agree", "mean_from_4_to_6_in_the_cell": {"r²SCAN+rVV10": -4.28, "RPBE": -2.97, "rev-vdW-DF2": -3.7, "HSE06": -3.64}}, {"reaction": "N(surface) + 3/2 F₂(g) → 3 F(surface) + 1/2 N₂(g)", "mean_from_the_starting_surface": {"r²SCAN+rVV10": -12.71, "RPBE": -11.58, "rev-vdW-DF2": -12.05, "HSE06": -12.36}, "methods_on_its_sign": "they agree"}], "taking_off_an_atom": {"about": "The energy to take one atom of the surface into the gas, alone or with ligands from within 5 Å. PET-MAD-S ranked up to 12 unlike atoms that have enough within that reach, mostly with only their own and the nearest others, and DFT relaxed what the easiest of those left behind. That had no further search, so each value is an upper bound on its reaction's energy in this cell. A lone atom was taken from a modified site. Bonds and moves are net changes, since a like atom can drop into the hole. Only these products were tried.", "from_this_surface": [{"leaves_as": "AlF₃(g)", "its_unpaired_electrons_in_r²SCAN+rVV10": 0, "energy_eV": {"r²SCAN+rVV10": 3.4, "RPBE": 1.62, "rev-vdW-DF2": 2.8, "HSE06": 2.61}, "methods_on_the_sign": "they agree", "bonds_cut": {"Al–N": 1, "Al–F": 5}, "its_ligands": "It had 3 of its 3 ligands, but by the net change it left 1 of those behind, and took 1 from other atoms.", "atoms_tried": 9, "largest_move_of_the_rest_Å": 1.17}]}, "the_modified_layer": {"about": "All in r²SCAN+rVV10, as means over each group. For the surface's own atoms, two numbers are the values before and after the modification. Bonds are judged by distance. A back bond joins two of the starting surface's atoms, other than H and terminal groups, and counts as broken once it's 25% longer or another atom has gone into it. ICOHP (more negative for a stronger covalent bond, and not a bond energy) and the bond order ICOBI come from our DFT code's own, still provisional projection, and compare only between bonds of the same elements. Bader's charges are left out where their basins are in doubt. Löwdin's depend on the projection, and show only trends.", "added_atoms": [{"atoms": "15 F, bonded to 2 Al", "height_over_those_Å": 0.65, "Bader_charge_e": -0.91, "Löwdin_charge_e": -0.46, "F–Al": {"length_Å": 1.823, "range_Å": [1.74, 1.96], "ICOHP_eV": -5.0, "ICOBI": 0.37}}, {"atoms": "3 F, bonded to 1 Al", "height_over_those_Å": 0.61, "Bader_charge_e": -0.87, "Löwdin_charge_e": -0.53, "F–Al": {"length_Å": 1.65, "ICOHP_eV": -7.69, "ICOBI": 0.64}}], "lowest_and_highest_added_atom_over_the_starting_top_Å": [-1.23, 2.99], "mean_distance_to_the_nearest_like_added_atom_Å": {"F": 2.46}, "the_surface's_atoms": [{"atoms": "7 Al, bonded to 1 F of the added atoms", "rise_Å": -0.05, "Bader_charge_e": [2.49, 2.52], "change_of_Löwdin_charge_e": 0.1, "back_bonds_an_atom": {"before": 3.9, "kept": 3.0, "lost_in_the_exchange": 0.9}, "kept_back_bonds": {"to": "N", "length_Å": [1.868, 1.854], "ICOHP_eV": [-5.86, -6.03], "ICOBI": [0.644, 0.651]}}, {"atoms": "1 Al, bonded to 2 F of the added atoms", "rise_Å": 0.39, "Bader_charge_e": [2.43, 2.55], "change_of_Löwdin_charge_e": 0.08, "back_bonds_an_atom": {"before": 3.0, "kept": 3.0}, "kept_back_bonds": {"to": "N", "length_Å": [1.81, 1.924], "ICOHP_eV": [-6.41, -5.26], "ICOBI": [0.776, 0.561]}}, {"atoms": "3 Al, bonded to 3 F of the added atoms", "rise_Å": 0.04, "Bader_charge_e": [2.5, 2.58], "change_of_Löwdin_charge_e": 0.24, "back_bonds_an_atom": {"before": 4.0, "kept": 2.0, "lost_in_the_exchange": 2.0}, "kept_back_bonds": {"to": "N", "length_Å": [1.917, 1.914], "ICOHP_eV": [-5.14, -5.46], "ICOBI": [0.546, 0.586]}}, {"atoms": "1 lifted Al, bonded to 3 F of the added atoms", "rise_Å": 2.09, "Bader_charge_e": [2.43, 2.59], "change_of_Löwdin_charge_e": 0.34, "back_bonds_an_atom": {"before": 3.0, "kept": 0.0, "broken": 1.0, "lost_in_the_exchange": 2.0, "new": {"N": 1.0}}}, {"atoms": "1 Al, bonded to 4 F of the added atoms", "rise_Å": 1.14, "Bader_charge_e": [2.43, 2.6], "change_of_Löwdin_charge_e": 0.3, "back_bonds_an_atom": {"before": 3.0, "kept": 1.0, "broken": 1.0, "lost_in_the_exchange": 1.0}, "kept_back_bonds": {"to": "N", "length_Å": [1.834, 1.926], "ICOHP_eV": [-5.93, -5.07], "ICOBI": [0.679, 0.545]}}, {"atoms": "2 lifted Al, bonded to 4 F of the added atoms", "rise_Å": 1.97, "Bader_charge_e": [2.43, 2.61], "change_of_Löwdin_charge_e": 0.33, "back_bonds_an_atom": {"before": 3.0, "kept": 0.0, "lost_in_the_exchange": 3.0, "new": {"N": 1.0}}}], "broken_back_bonds_in_the_cell": 2}, "levels_eV": {"about": "The edges are the highest filled and lowest empty levels on the mesh, from the vacuum over the top face. The whole slab's are often states of its untreated back, so the upper half's take only levels with a third or more of their weight above about the starting slab's middle, and can jump by 1 eV or more as a level crosses that share. They are a thin slab's, which may be surface states, and aren't the bulk's ionisation energy or electron affinity.", "edges": {"r²SCAN+rVV10": {"before": {"whole_slab": [-5.83, -2.68], "upper_half": [-5.83, -2.68]}, "after": {"whole_slab": [-7.0, -4.52], "upper_half": [-7.0, -2.94]}}, "HSE06": {"before": {"whole_slab": [-6.3, -2.43], "upper_half": [-6.3, -2.43]}, "after": {"whole_slab": [-7.66, -4.48], "upper_half": [-7.66, -2.82]}}}, "rise_of_the_vacuum_level_over_the_held_atoms'_potential": {"r²SCAN+rVV10": 1.96, "RPBE": 1.94, "rev-vdW-DF2": 1.85, "HSE06": 2.17}}, "other_structures": {"others_that_r²SCAN+rVV10_relaxed_to_within_0.01_to_0.2_eV_a_cell": 4, "some_with_other_sites_or_bonds (which needn't be the next lowest)": [{"r²SCAN+rVV10_energy_above_this_one_eV_a_cell": 0.83, "added_atoms": "12 F bonded to 2 Al; 6 F bonded to 1 Al. Broken bonds of the surface's own: 0."}]}, "structure": {"about": "Relaxed in r²SCAN+rVV10, in Cartesian Å, and without its 48 deepest atoms.", "cell": [[10.556, 0.0, 0.0], [-4.685, 8.773, 0.0], [0.0, 0.0, 28.0]], "added": ["F -0.45 5.69 13.85", "F 3.01 1.96 13.66", "F 8.15 3.54 13.42", "F 5.68 2.81 13.36", "F 5.19 0.26 13.11", "F 0.02 3.21 12.80", "F 7.47 0.99 12.41", "F -2.74 5.52 12.37", "F 5.30 5.02 12.32", "F 2.94 7.35 11.98", "F 0.39 0.99 11.77", "F 0.53 7.04 11.58", "F 4.97 7.58 10.59", "F -2.75 8.71 10.38", "F 2.19 5.81 10.34", "F 4.66 4.51 9.73", "F -3.16 5.94 9.73", "F -0.59 7.31 9.62"], "others": ["Al -1.10 4.66 12.75", "Al 4.36 1.81 12.75", "Al 6.68 4.09 12.50", "Al 1.56 8.46 11.80", "Al 0.19 2.80 11.04", "N 4.38 1.74 10.96", "N -0.72 4.58 10.89", "N 7.05 3.26 10.84", "Al 7.88 1.57 10.80", "Al 0.13 0.22 10.15", "Al 0.39 5.82 10.13", "Al 3.25 7.27 10.12", "N 6.94 0.11 10.05", "Al 5.43 2.89 10.03", "Al 2.84 1.48 10.02", "N 9.50 1.71 9.99", "Al -2.29 4.36 9.98", "N 1.64 2.82 9.97", "Al 1.53 3.61 8.33", "N -4.39 8.31 8.29", "N 0.66 5.33 8.28", "N 3.46 6.80 8.27", "Al 6.62 0.69 8.27", "N 5.75 2.40 8.24", "Al 9.36 2.21 8.20", "N -2.07 3.89 8.19", "N 3.07 0.94 8.19", "Al -3.54 6.65 8.13", "Al 4.28 5.14 8.11", "Al -0.80 8.07 8.07", "Al 1.77 6.56 7.37", "Al 4.51 8.09 7.36", "Al 1.37 0.78 7.35", "N 3.18 3.87 7.34", "Al 6.84 3.65 7.34", "Al -0.96 5.12 7.33", "N 8.26 0.95 7.33", "Al 4.11 2.21 7.33", "N 5.95 5.34 7.32", "N 0.88 8.23 7.31", "N 0.45 2.42 7.29", "N -1.89 6.79 7.29"]}, "run_times": ["r²SCAN+rVV10 relaxation of the starting surface in our DFT code, with other functionals' single points (96 atoms): 544 s on 16 vCPUs (Intel Xeon).", "r²SCAN+rVV10 relaxations of a gas in our DFT code, with other functionals' single points, 5 runs (2 to 4 atoms): 56 to 1,851 s each on 8 vCPUs (AMD EPYC).", "relaxations with the treatment undone, on the learned potential PET-MAD-S (1.6): 138 s on 16 vCPUs (AMD EPYC).", "HSE06 single points in our DFT code, from r²SCAN+rVV10's states, 2 runs (96 to 108 atoms): 525 to 949 s each on 32 vCPUs (AMD EPYC 9755).", "basin hopping on the learned potentials PET-MAD-XS and PET-MAD-S (1.6), 2 runs (108 atoms): 3,185 to 3,347 s each on 16 vCPUs (Intel Xeon).", "random changes to structures, with no calculation, 2 runs: 7 to 12 s each on 4 vCPUs (AMD EPYC, Intel Xeon).", "relaxations with a learned potential, and not DFT, 3 runs (108 atoms): 2 to 34 s each on one shared H100.", "r²SCAN+rVV10 relaxations of a coverage's candidates in our DFT code, with other functionals' single points (108 atoms): 1,515 s on 16 vCPUs (AMD EPYC).", "r²SCAN+rVV10 relaxations of the surfaces that products leave behind, in our DFT code, with other functionals' single points (104 atoms): 384 s on 16 vCPUs (AMD EPYC)."]}